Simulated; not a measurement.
{"formula": "Co3Ga2Ge", "space_group": "Cmmm", "property": "plasma frequency and Fermi velocity", "method": {"name": "r²SCAN", "program": "The DFT code and BoltzTraP2 26.3.1", "known_error": "In our tests on 28 metals, its plasma frequencies missed the measured ones by 13% in the median and were mostly too high, most of all in the magnets Fe and FeSn, at 1.7 and 2.6 times the measured."}, "notes": ["BoltzTraP2 interpolated the bands from 3248 irreducible k-points. The sums over the Fermi surface are at 300 K, without spin–orbit coupling. The plasma frequency is Drude's, unscreened. All electrons are taken to have one mean free path λ, which isn't calculated. Correlations that make electrons heavier are left out.", "These are the figures of the magnetic order that is given, and can change much with that order.", "The remaining notes are on the crystal's structure and ground state.", "r²SCAN puts the magnetic metals Cr, Fe and Co too low in energy beside many of their compounds, so one that has been made can seem unstable, most of all where that element is among its competing phases.", "r²SCAN can give a metal moments that are too large, or that the real one lacks, and can choose the wrong order."], "values": {"plasma_frequency_eV": 5.51, "rms_fermi_velocity_1e5_m_per_s": 6.3, "resistivity_times_mean_free_path_1e-16_ohm_m2": 10.5, "lowest_plasma_frequency_eV": 5.17, "highest_plasma_frequency_eV": 5.73, "resistivity_times_mean_free_path_along_best_axis_1e-16_ohm_m2": 9.82, "resistivity_times_mean_free_path_along_worst_axis_1e-16_ohm_m2": 12.0, "spin_polarisation_of_current_percent": 43}, "structure": {"cell": {"a": 4.045, "b": 12.151, "c": 2.857}, "sites": [["Co", "2a", 0, 0, 0], ["Co", "4i", 0, 0.3396, 0], ["Ga", "4j", 0, 0.1706, 0.5], ["Ge", "2c", 0.5, 0, 0.5]], "relaxed_in": "r²SCAN", "starting_structure": "a calculated one from the Alexandria database"}, "ground_state": {"method": "r²SCAN", "program": "dft", "energy_above_hull_meV_per_atom": 56, "magnetic_order": "ferromagnetic"}, "notes_on_the_results": {"notes": ["The plasma frequency is 5.73 eV along a, 5.62 along c and 5.17 along b, with a root mean square of 5.51.", "The resistivity times λ is 9.82 × 10⁻¹⁶ Ω m² along a, 10.1 along c and 12.0 along b, with a harmonic mean of 10.5.", "The mean plasma frequency is 4.65 eV for the majority spin and 2.95 eV for the minority spin, which add in squares. In these sums the two spins have 0.21 and 0.13 states per eV and atom, with root-mean-square velocities of 6.76 and 5.47 × 10⁵ m/s. With one relaxation time, the current's spin polarisation is 43%, in favour of the majority spin."]}, "run_times": {"this_property": ["r²SCAN single point with band energies, 11 runs (6 atoms, 1,152 k-points, spin-polarised): from 11 s (bands at 456 k-points) to 28 s (bands at 812 k-points) on 16 vCPUs (AMD EPYC), summing to 3.1 min.", "BoltzTraP2, band interpolation and Boltzmann transport, 3 runs (6 atoms, 9 bands): from 13 s (190 irreducible k-points) to 22 s (1,210 irreducible k-points) on 4 vCPUs (AMD EPYC), summing to 52 s.", "BoltzTraP2, band interpolation and Boltzmann transport (6 atoms, 9 bands, 3,248 irreducible k-points): 54 s on 32 vCPUs (AMD EPYC).", "Together these used 83 vCPU-minutes."]}}